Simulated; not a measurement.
{"formula": "FeI2", "space_group": "C2/m", "property": "band gap and magnetic moments under pressure", "method": {"name": "r²SCAN+U+rVV10 (U = 2.5 eV on Fe), from cells of slightly less and more volume with the shape and atoms relaxed, at 0 K", "program": "dft", "known_error": "In our tests of r²SCAN on nine mostly stiff crystals without moments, the gap's dE/d ln V was on average 1.0 eV from the measured one and its dE/dP 7 meV per GPa, though a soft crystal's error per GPa can be many times that, and those tests say nothing of a magnet's slopes."}, "notes": ["Its molecules, chains or layers are only weakly bound to one another, so the modulus, and any slope per GPa, is rough.", "The slopes leave out spin–orbit coupling, which can change them.", "The remaining notes are on the crystal's structure and ground state.", "In our tests on five chlorides and bromides, the gap in r²SCAN with a U was up to 1.5 eV too narrow.", "With spin–orbit coupling a gap in r²SCAN+U+rVV10 is usually too narrow, so it needn't be nearer the real one than the gap without.", "r²SCAN+U+rVV10 can choose the wrong magnetic order, or give one to a crystal that really has none.", "With a U, an order of the d orbitals can distort a crystal far more than it really does."], "caution": "Some of these results are doubtful; see the notes after them.", "values": {"gap_slope_with_pressure_meV_per_GPa": -51.6, "gap_slope_with_log_volume_eV": 0.96, "least_direct_gap_slope_with_log_volume_eV": -0.22, "log_moment_slope_with_log_volume": 0.05, "hydrostatic_bulk_modulus_GPa": 18.6}, "measured": ["Measured on FeI2 (P-3m1): pressure slope of the gap -90 meV/GPa (single crystal, 298 K, charge-transfer gap, linear fit under pressure, near-IR absorption edge)."], "structure": {"cell": {"a": 6.956, "b": 4.119, "c": 6.773, "beta": 90.5}, "sites": [["Fe", "2a", 0, 0, 0], ["I", "4i", 0.3326, 0, 0.2397]], "relaxed_in": "r²SCAN+U+rVV10 (U = 2.5 eV on Fe)", "starting_structure": "a calculated one from the Materials Project"}, "ground_state": {"method": "r²SCAN+U+rVV10", "program": "dft", "energy_above_hull_meV_per_atom": 0, "band_gap_eV": 2.32, "band_gap_with_spin_orbit_eV": 2.18, "magnetic_order": "antiferromagnetic"}, "notes_on_the_results": {"notes": ["With 2% less and more volume (steps of 0.02 in ln V), and the shape and atoms relaxed, in the same magnetic order, the pressure changes by +0.41 and −0.34 GPa, which is a bulk modulus of 18.6 GPa. Each 1% of volume changes a by 0.17%, b by 0.19% and c by 0.65%, and the angles too.", "The r²SCAN+U+rVV10 gap changes by −19 meV when squeezed and by +19 meV when stretched, so dE/d ln V is 0.96 eV and dE/dP is −51.6 meV per GPa.", "The least direct gap changes by +5 meV when squeezed and by −3 meV when stretched, so its dE/d ln V is −0.22 eV and its dE/dP is 11.6 meV per GPa.", "The integral of the spin density's size, which is 1.29 μB per atom, changes by −0.10% when squeezed and by +0.09% when stretched, so d ln m/d ln V is 0.05.", "A slope of under 1 eV in the volume is within the method's error, so even its sign is unsure.", "The remaining notes are on the crystal's structure and ground state.", "The crystal's relaxation began in space group P-3m1 with 3 atoms in the primitive cell, and didn't keep that symmetry.", "An estimate puts this formula's other structure higher. It rests on a stored DFT result in the DFT code's r²SCAN+U, shifted by a fit to the scale of the DFT code's r²SCAN+U+rVV10. Only the shift depends on a structure that a learned potential relaxed.", "In rougher runs, whose k-points may differ, another magnetic order has nearly the lowest one's energy, and a gap in r²SCAN+U+rVV10 that is about 0.4 eV narrower."]}, "run_times": {"this_property": ["r²SCAN+U+rVV10 relaxation in a fixed cell, 11 runs (6 atoms, 225 k-points, spin-polarised): from 23 s (1 step) to 58 s (4 steps) on 16 vCPUs, summing to 7.6 min.", "r²SCAN+U+rVV10 single point with band energies, 3 runs (6 atoms, 225 k-points, bands at 87 k-points, spin-polarised): 21 to 27 s each on 16 vCPUs (AMD EPYC), summing to 75 s.", "Together these used 2.4 vCPU-hours."]}}